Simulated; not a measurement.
{"property": "XPS core-level shifts at a defect", "host": "wurtzite GaN", "formula": "GaN", "space_group": "P6_3mc", "defect": "Tc on a site of Ga", "symbol": "Tc_Ga(0)", "charge": 0, "series": ["Core-level shifts of the host's atoms around a guest on a site of Ga in wurtzite GaN"], "method": "Every value is calculated by DFT, and not measured, in the plane-wave PAW program VASP 6.6.1. The cell has 156 sites, on a lattice from r²SCAN in our DFT code, with one mean-value k-point, a cutoff of 410 eV, a finer grid for the density than usual and the PAW files Ga_d_GW, N and Tc_pv. The start is the lowest state of this charge in an earlier search of many sites, shapes and spins, in r²SCAN and HSE06. Its relaxation is in the meta-GGA r²SCAN, as a closed shell. That state's bonds, charges and core levels are used to choose at most three atoms, within 5.5 Å of the defect. On that structure, r²SCAN, the screened hybrid HSE06 and the GGA PBEsol give each one's binding energy as the difference of two total energies (ΔSCF), without and with a whole core hole. Its electron leaves the cell, the valence electrons relax, and the atoms and the other core electrons are held. The hole has no spin, and there is no spin–orbit coupling. Such an energy holds a constant of the PAW file, so only its shift is given, from a reference in the same supercell. Our own code aligns each cell with the perfect one by its far atoms' core levels, and takes out the potential of a charged defect's images, as Kumagai and Oba's point charges (Phys. Rev. B 89, 195205) in the crystal's calculated static permittivity. Bader charges are from critic2, with the smooth valence density summed in the whole density's basins, so they can differ from all-electron ones. The warm-ups start from neutral atoms' density, which in a charged cell draws a harmless warning from VASP's mixer (BRMIX).", "definitions": "A positive shift is to a higher binding energy. It's that between two peaks of one sample, with one Fermi level, in the limit of few defects. A defect that moves the Fermi level also moves all the peaks together, which isn't counted. A charged defect's own potential is counted, with no screening by free carriers or by a nearby defect of the other sign. The initial-state part is from the Kohn–Sham core level in the ground state, and the screening part is the rest, which is negative where the electrons screen the hole better than at the reference. The final state is the one that an SCF with a closed shell reached, and there are no satellites, widths or intensities. Few atoms lie beside a dilute defect, so a shift doesn't show that its peak could be seen. A small v is a vacancy.", "lab_check": "This method missed its lab check, whose mark was a mean miss of 25%. On 36 shifts of a host's atom with one or two known bonds changed, r²SCAN's mean miss was 0.63 eV, or 56% of the measured shifts' mean size (59% in HSE06 and 52% in PBEsol). Of the 34 that were measured at 0.3 eV or more, it gave 33 the right sign and 1 almost no shift, but it gave the smaller shift of Si–H in silicon the wrong sign. All are lines of O, C, Si, Ge or As, so no metal's line was checked, and none was measured at a lone defect in a bulk crystal. They are of the same bond at a surface, at an interface or in a film, where its strain, screening and charge differ. Our shift was too large in 13 of the 14 where our defect was charged (mostly O–H), and too small in 15 of the 22 where it was neutral. On 6 shifts between two forms of a guest, mostly in heavily doped or implanted samples, r²SCAN's mean miss was 2.55 eV (89%), with every sign right. Most of that miss is from two shifts in SiO₂ between forms of opposite charge, which it made about 2.5 times too large.", "known_error": "In our tests in r²SCAN, a cell about twice as large moved 35 shifts at 16 charged defects by a mean 0.02 eV (1.5% of their mean size) and at most 0.08, and 12 shifts at 6 neutral ones by a mean 0.04 eV (6%) and at most 0.15, at a deep defect in silicon. A cutoff of 600 eV with harder PAW files for the light elements moved 20 shifts by a mean 0.01 eV (0.7%). Like atoms' core levels in the perfect cells differ by up to 0.04 eV, and mostly by under 0.01, so a shift of under 0.1 eV means little. Searching 47 defects again, with three times the random moves, found a state that was over 0.1 eV lower at 5 of their 154 stable charges (3%), all in oxides.", "notes": ["Tc's own line isn't given, as this defect is the reference for Tc's other forms in this crystal."], "lines": [{"line": "N 1s", "atom": "N3", "which": "the N whose bonds the defect changes most, or one of several such, which is on or near a site of its own, 2.0 Å from the nearest part of the defect", "neighbours_in_r²SCAN": "3 Ga at 1.94 to 1.95 Å and 1 Tc at 2.00 Å", "Bader_charge_in_r²SCAN_e": -1.5, "against": "the line of N in the perfect crystal", "shift_eV": {"r²SCAN": -0.05, "HSE06": -0.08, "PBEsol": 0.01}, "agreement_between_methods": "The three methods agree that it's within 0.1 eV of zero. They span 0.09 eV.", "parts_in_r²SCAN_eV": {"initial_state": 0.15, "screening": -0.2}, "alignment_and_images_included_in_r²SCAN_eV": 0.04, "reference_sites_in_r²SCAN": [{"neighbours": "4 Ga at 1.95 Å", "Bader_charge_e": -1.61}]}, {"line": "Ga 2p", "atom": "Ga19", "which": "of the Ga at and around the defect, the one with the largest initial-state shift, which is on or near a site of its own, 5.0 Å from the nearest part of the defect", "neighbours_in_r²SCAN": "4 N at 1.95 to 1.98 Å", "Bader_charge_in_r²SCAN_e": 1.61, "against": "the line of Ga in the perfect crystal", "shift_eV": {"r²SCAN": 0.08, "HSE06": 0.09, "PBEsol": 0.08}, "agreement_between_methods": "The three methods agree that it's within 0.1 eV of zero. They span 0.01 eV.", "parts_in_r²SCAN_eV": {"initial_state": 0.09, "screening": -0.01}, "alignment_and_images_included_in_r²SCAN_eV": 0.04, "reference_sites_in_r²SCAN": [{"neighbours": "4 N at 1.95 Å", "Bader_charge_e": 1.61}]}], "structure_in_r²SCAN": {"shape": "One Tc lies on a 4-fold site of Ga, with 4 N at 2.00 to 2.09 Å.", "largest_force_eV_per_Å": 0.02, "triplet_above_the_closed_shell_at_this_structure_and_k_point_eV": 0.64, "nearest_and_most_shifted_atoms": {"columns": "atom, x, y and z (Å from the defect's middle), Bader charge (e), and initial-state shift (eV; Ga 2p and N 1s) from its own site in the perfect crystal, or for one of the defect's own atoms from its reference", "rows": ["Tc1 0.000 0.000 0.000 +1.24 –", "N2 -1.669 -0.958 -0.533 -1.50 +0.14", "N3 0.001 1.926 -0.531 -1.50 +0.15", "N4 1.670 -0.959 -0.532 -1.50 +0.14", "N5 0.000 0.002 2.086 -1.52 +0.03", "N6 0.002 0.002 -3.055 -1.61 +0.17", "Ga7 -1.619 -0.931 -2.479 +1.61 +0.00", "Ga8 1.621 -0.931 -2.478 +1.61 +0.00", "Ga9 0.001 1.872 -2.478 +1.61 +0.00", "Ga10 -1.608 -2.781 0.139 +1.60 +0.01", "Ga11 1.610 -2.782 0.140 +1.60 +0.01", "Ga12 -3.216 0.003 0.140 +1.60 +0.01", "Ga13 -1.607 2.787 0.140 +1.60 +0.01", "Ga14 1.611 2.786 0.141 +1.60 +0.00", "Ga15 3.218 0.001 0.141 +1.60 +0.00", "Ga16 -1.586 -0.912 2.713 +1.61 -0.08", "Ga17 1.587 -0.913 2.713 +1.61 -0.07", "Ga18 0.000 1.834 2.713 +1.61 -0.08", "Ga19 0.002 0.003 -5.035 +1.61 +0.09"]}, "primitive_cell_Å": ["3.1839 0.0000 0.0000", "-1.5920 2.7574 0.0000", "0.0000 0.0000 5.1846"], "supercell_matrix": [[3, -1, 1], [-2, -3, 2], [1, -2, -2]], "nearest_image_Å": 12.6}, "run_times": ["r²SCAN relaxation in VASP, with core levels and a triplet's single point (156 atoms): 1,532 s on 16 vCPUs (AMD EPYC).", "r²SCAN relaxation of the perfect cell in VASP, with core levels (156 atoms): 701 s on 16 vCPUs (AMD EPYC).", "r²SCAN single point in VASP, and its Bader charges in critic2, 2 runs (156 atoms): 605 to 786 s each on 16 vCPUs (AMD EPYC).", "r²SCAN single points without a core hole and with each, in VASP, from a semilocal warm-up, 3 runs (156 atoms): 970 to 1,239 s each on 16 vCPUs (AMD EPYC).", "HSE06 single point without a core hole, in VASP, from a semilocal warm-up, 2 runs (156 atoms): 2,723 to 3,015 s each on 16 vCPUs (AMD EPYC, Intel Xeon).", "HSE06 single point with a core hole, in VASP, from a semilocal warm-up, 4 runs (156 atoms): 1,786 to 3,311 s each on 16 vCPUs (AMD EPYC, Intel Xeon).", "PBEsol single points without a core hole and with each, in VASP, from a semilocal warm-up, 3 runs (156 atoms): 486 to 920 s each on 16 vCPUs (AMD EPYC, Intel Xeon).", "PBEsol single point without a core hole, in VASP, from a semilocal warm-up (156 atoms): 181 s on 16 vCPUs (Intel Xeon)."]}